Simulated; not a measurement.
{"reaction": "[Hf(OH)₂(H₂O)₆]²⁺ + C₄H₆O₅ ⇌ [Hf(C₄H₄O₅)(H₂O)₅]²⁺ + 3 H₂O", "what": "Exchange of hydroxide, oxide or water for C₄H₆O₅, to give Hf(IV) with 1 × L-malate, at a net charge of +2", "ligand": {"name": "L-malate", "as_a_neutral_molecule": "C₄H₆O₅", "SMILES_without_its_movable_protons,_and_with_its_donors_numbered": "[O-:1][C@@H](CC([O-:4])=[O:5])C([O-:2])=[O:3]"}, "about": "An equilibrium in water at 25 °C and infinite dilution, of the sort that decides what wet etches, cleans and polishes dissolve and keep in solution. A complex here has one central atom, and is given in its lowest form found, with whatever number of bound waters that has. Ions and ligands are crossed to fill series, so many of these species would really precipitate, polymerise or react further, or form too slowly to be seen, and none of that is considered.", "series": ["Exchange of hydroxide, oxide or water for C₄H₆O₅, to give M(IV) with 1 × L-malate, at a net charge of +2", "Exchange of hydroxide, oxide or water for L, with a charge of 0, to give Hf(IV) with 1 × L, at a net charge of +2", "Exchange of hydroxide, oxide or water for C₄H₆O₅, to give Hf(IV) with n × L-malate, at a net charge of +2", "Exchange of hydroxide, oxide or water for C₄H₆O₅, to give Hf(IV) with 1 × L-malate, at a net charge of q"], "method": {"solvent": "There are two models of the water, both inside a continuum. The fuller one gives each solute 12 explicit outer waters, beyond any that are bound to its centre. The other has no outer waters. The continuum has no hydrogen bonds, and hydrates small or highly charged ions too weakly, so without outer waters a reaction that neutralises charge is often too favourable by many powers of ten.", "structures": "The learned potential OrbMol-v2, with a cheap continuum and corrections from DFT, searched the number of bound waters, the donors, the protons' places, the shape and the conformation. The lowest forms were then relaxed in B3LYP-D4 by PySCF, in C-PCM water with SMD's radii, with def2-SVP on H to F, def2-TZVP on heavier atoms (less the main groups' f functions), and diffuse functions on N, chalcogens and halogens. They were ranked by their free energy in ωB97M-V, the main method, less 8 kJ/mol for each bound water, which is our estimate of its gain from outer waters. The lowest was given outer waters, as were any close second and any likely form with one or two more bound waters, which may last only among outer ones. The lowest of those was then taken, by that method and the potential's vibrations, or by DFT's own where those were in doubt. It's used in every method. The model with no outer waters uses the form from which that cluster was begun, which needn't be its own lowest. Except under its clusters, a species is described below as it is with no outer waters.", "outer_waters": "The learned potential searched about 250 arrangements of the outer waters on that form, and B3LYP-D4 relaxed the whole of the likeliest cluster in which the solute keeps its protons and ligands. Its vibrations are from one-sided differences of DFT's forces, less the potential's estimate of their anharmonic error. A solute X has the chemical potential of X(H₂O)₁₂, less that of (H₂O)₁₂ at a twelfth of the liquid's concentration. One minimum so stands for the liquid's many arrangements. Bound waters may come off as it relaxes, which leaves more than 12 outer ones, and those further ones are subtracted at water's own chemical potential. The solute's conformation isn't searched again among the waters, so it may keep an inner hydrogen bond that they would really open. A free ligand, or an ion with only water's ligands, usually has the mean of two or three independent searches. Any CCSD(T) value with outer waters is ωB97M-V's, plus what CCSD(T) changes in the reaction without them, in which each proton is for this counted as H₃O⁺ less H₂O. There is none if a species has another form among the waters.", "free_energies": "All methods share the terms for nuclear motion: a rigid rotor with B3LYP-D4's unscaled harmonic vibrations, from differences of its forces, with Grimme's free-rotor entropy for modes under about 100 cm⁻¹. Small imaginary wavenumbers, which waters' nearly free turns often give, count as real. The terms include the spin's multiplicity and the symmetry number, which for a complex and its clusters is that of its donors on the nearest ideal polyhedron, halved if it's chiral and its ligand isn't. A linear complex has the whole molecule's, if that is larger. Other forms, conformers and orbital degeneracy aren't counted. Solutes are at 1 mol/L, and water is the pure liquid.", "stand_ins": "So it searched again, with a closed-shell element standing in for the centre, for the outer waters of [Hf(OH)₂(H₂O)₆]²⁺, and for the outer waters of [Hf(C₄H₄O₅)(H₂O)₅]²⁺. DFT relaxed both results with the real element, and the second was taken if it was clearly lower or a new form.", "energies": "Final energies are single points by PySCF, in the def2-TZVPD basis with density fitting, in SMD's continuum of water at 25 °C, with SMD18's radii for Br and I and at least 2 Å for each metal. Elements past Kr have def2's scalar-relativistic core potentials, and there is no other relativity, no spin–orbit coupling and no counterpoise correction. The second continuum is C-PCM, with 1.2 times the van der Waals radii (1.32 Å for H, and at least 2.4 Å for metals) and no surface tensions. The values in a vacuum are on the same structures. There most ions with two or more negative charges don't bind their last electrons, which only the basis holds in.", "water": "With outer waters, a water molecule's chemical potential is the step from (H₂O)₁₂ to (H₂O)₁₃, by the means of about 16 searches of each. Without them, it's that of one molecule in the continuum, at 55.34 mol/L.", "properties": "Charges, spins and Wiberg's bond orders are of ωB97M-V's orbitals in SMD, in intrinsic atomic orbitals that are built on the free atoms' Hartree–Fock orbitals. The frontier levels are that calculation's too, where the lowest empty one is often a diffuse state, and the dipole is about the centre of mass.", "tests": "Of 464 species that were searched again with twice the starts, 13 came out over 14 kJ/mol lower with outer waters, which is 2.5 powers of ten in a constant, and 13 as much higher. The largest fall was 25 kJ/mol. Of 925 searches of outer waters on ions that had several, 1 ended over 25 kJ/mol above their middle one, or the lower of two. Such a stray is left out, but wouldn't be noticed in a complex with a ligand, which nearly always has only one. In 189 reactions with no outer waters, ωB97M-V/def2-QZVPPD was 2.9 kJ/mol from the main method on average (4.2% of their free energies' mean size). In 189 reactions with no outer waters, ωB97M-V by Psi4 was 0.9 kJ/mol from the main method on average (1.3% of their free energies' mean size).", "runs": "The runs below include those on rival forms, whose warnings needn't apply to the forms that are used."}, "results": [{"model": "with 12 outer waters", "equation": "[Hf(OH)₂(H₂O)₆]²⁺ + C₄H₆O₅ ⇌ [Hf(C₄H₄O₅)(H₂O)₅]²⁺ + 3 H₂O", "known_error": "We found too few measured constants of this sort to check it. As a rough guide, this is the check of our binding constants. Against 553 binding constants that were measured, or follow from measured constants, ωB97M-V's values with 12 outer waters were 2.5 powers of ten off on average (50% of their mean size), with a mean error of +1.8.", "scatter": "Independent searches of one solute's outer waters scatter by about 6 kJ/mol, which here is a standard deviation of about 1.4 in the value.", "log₁₀ K of exchange": {"ωB97M-V": 5.6, "PBE0-D3(BJ)": 7.7, "r²SCAN-D4": 4.9}, "agreement": "The 3 methods agree in sign, and span 2.8, or 50% of ωB97M-V's value. They share the structures and the model of the water, whose errors aren't in that spread."}, {"model": "with no outer waters", "equation": "[Hf(OH)₂(H₂O)₆]²⁺ + C₄H₆O₅ ⇌ [Hf(C₄H₄O₅)(H₂O)₅]²⁺ + 3 H₂O", "known_error": "We found too few measured constants of this sort to check it. As a rough guide, this is the check of our binding constants. Against 553 binding constants that were measured, or follow from measured constants, ωB97M-V's values with no outer waters were 9.3 powers of ten off on average (185% of their mean size), with a mean error of +9.3.", "log₁₀ K of exchange": {"ωB97M-V": 8.0, "PBE0-D3(BJ)": 8.6, "r²SCAN-D4": 7.3, "LC-ωPBE-D3(BJ)": 9.6}, "agreement": "The 4 methods agree in sign, and span 2.3, or 29% of ωB97M-V's value. They share the structures and the model of the water, whose errors aren't in that spread.", "in_another_continuum": {"ωB97M-V in C-PCM": 6.6}}], "free_energy's_parts_kJ_per_mol": {"ωB97M-V energy in a vacuum": 27.9, "ωB97M-V SMD solvation": -41.2, "B3LYP-D4 nuclear motion, with spin and symmetry": -32.5, "total with no outer waters": -45.8, "ωB97M-V change to the model with outer waters": 13.8, "total with 12 outer waters": -32.0}, "species": [{"species": "[Hf(OH)₂(H₂O)₆]²⁺", "spin": "singlet", "coordination_number": 8, "shape": "dodecahedral", "bonds_to_the_centre": [{"donor": "OH", "B3LYP-D4_lengths_Å": [2.014, 2.015], "ωB97M-V_bond_orders": [0.83, 0.83]}, {"donor": "H₂O", "B3LYP-D4_lengths_Å": [2.299, 2.301, 2.313, 2.314, 2.368, 2.37], "ωB97M-V_bond_orders": [0.34, 0.34, 0.34, 0.34, 0.3, 0.3]}], "ωB97M-V_charges_e": {"Hf": 1.75, "H₂O, on average": 0.2, "OH, on average": -0.47}, "most_positive_proton": {"on": "O", "ωB97M-V_charge_e": 0.444, "B3LYP-D4_bond_length_Å": 0.971}, "ωB97M-V_levels_eV": {"highest filled": -10.858, "lowest empty": 0.367}, "ωB97M-V_dipole_D": 13.22, "ωB97M-V_SMD_solvation_energy_kJ_per_mol": -984.5, "B3LYP-D4_zero_point_energy_kJ_per_mol": 460.3, "symmetry_number": 1.0, "searched": {"relaxations by the learned potential": 264, "constitutions ranked by DFT": 10, "forms that DFT began to relax": 6}, "other_forms": [{"form": "[Hf(OH)₂(H₂O)₅]²⁺", "spin": "singlet", "shape": "pentagonal bipyramidal", "donors": {"H₂O": 5, "OH": 2}, "free_energy_above_it_with_no_outer_waters_kJ_per_mol": {"ωB97M-V": -10.1, "PBE0-D3(BJ)": -17.0, "r²SCAN-D4": -9.5, "LC-ωPBE-D3(BJ)": -16.7}}, {"form": "[Hf(OH)₂(H₂O)₄]²⁺", "spin": "singlet", "shape": "octahedral", "donors": {"OH": 2, "H₂O": 4}, "free_energy_above_it_with_no_outer_waters_kJ_per_mol": {"ωB97M-V": -8.2, "PBE0-D3(BJ)": -18.9, "r²SCAN-D4": -3.6, "LC-ωPBE-D3(BJ)": -21.2}}], "forms_compared_with_outer_waters": {"about": "Each is from its own search, and as DFT left it. Their free energies are by ωB97M-V and the learned potential's vibrations, and are unsure by about 10 kJ/mol. ", "forms": [{"form": "[Hf(OH)₂(H₂O)₆]²⁺", "spin": "singlet", "shape": "dodecahedral", "donors": {"H₂O": 6, "OH": 2}, "free_energy_kJ_per_mol": 0}, {"form": "[Hf(OH)₂(H₂O)₅]²⁺", "spin": "singlet", "shape": "capped trigonal prismatic", "donors": {"H₂O": 5, "OH": 2}, "free_energy_kJ_per_mol": 2}]}, "its_clusters_with_outer_waters": [{"hydrogen_bonds_given_to_the_outer_waters": 8, "hydrogen_bonds_taken_from_them": 2, "ωB97M-V_charge_on_them_e": 0.48, "B3LYP-D4_bonds_to_the_centre_Å": {"OH": [2.056, 2.064], "H₂O": [2.227, 2.276, 2.305, 2.316, 2.347, 2.364]}, "ωB97M-V_chemical_potential_less_that_with_no_outer_waters_kJ_per_mol": -42.9}, {"hydrogen_bonds_given_to_the_outer_waters": 10, "hydrogen_bonds_taken_from_them": 3, "ωB97M-V_charge_on_them_e": 0.54, "B3LYP-D4_bonds_to_the_centre_Å": {"OH": [2.065, 2.069], "H₂O": [2.242, 2.246, 2.3, 2.319, 2.34, 2.371]}, "ωB97M-V_chemical_potential_less_that_with_no_outer_waters_kJ_per_mol": -46.0}]}, {"species": "C₄H₆O₅", "spin": "singlet", "the_ligands'_movable_protons_are_on": {"alcohol O": 1, "carboxyl O (like atom 4)": 1, "carboxyl O (like atom 2)": 1}, "most_positive_proton": {"on": "O", "ωB97M-V_charge_e": 0.433, "B3LYP-D4_bond_length_Å": 0.977}, "ωB97M-V_most_negative_donor's_charge_e": -0.63, "ωB97M-V_levels_eV": {"highest filled": -10.602, "lowest empty": 0.84}, "ωB97M-V_dipole_D": 5.03, "ωB97M-V_SMD_solvation_energy_kJ_per_mol": -75.2, "B3LYP-D4_zero_point_energy_kJ_per_mol": 286.2, "symmetry_number": 1, "searched": {"relaxations by the learned potential": 220, "constitutions ranked by DFT": 2, "forms that DFT began to relax": 5}, "its_clusters_with_outer_waters": [{"hydrogen_bonds_given_to_the_outer_waters": 3, "hydrogen_bonds_taken_from_them": 4, "ωB97M-V_charge_on_them_e": 0.13, "ωB97M-V_chemical_potential_less_that_with_no_outer_waters_kJ_per_mol": -12.7}, {"hydrogen_bonds_given_to_the_outer_waters": 2, "hydrogen_bonds_taken_from_them": 4, "ωB97M-V_charge_on_them_e": 0.09, "ωB97M-V_chemical_potential_less_that_with_no_outer_waters_kJ_per_mol": -6.0}, {"hydrogen_bonds_given_to_the_outer_waters": 3, "hydrogen_bonds_taken_from_them": 6, "ωB97M-V_charge_on_them_e": 0.03, "ωB97M-V_chemical_potential_less_that_with_no_outer_waters_kJ_per_mol": -4.9}]}, {"species": "[Hf(C₄H₄O₅)(H₂O)₅]²⁺", "spin": "singlet", "coordination_number": 8, "shape": "dodecahedral", "bonds_to_the_centre": [{"donor": "alcohol O of C₄H₄O₅", "B3LYP-D4_lengths_Å": [2.012], "ωB97M-V_bond_orders": [0.81]}, {"donor": "carboxyl O (like atom 2) of C₄H₄O₅", "B3LYP-D4_lengths_Å": [2.16], "ωB97M-V_bond_orders": [0.51]}, {"donor": "carboxyl O (like atom 4) of C₄H₄O₅", "B3LYP-D4_lengths_Å": [2.296], "ωB97M-V_bond_orders": [0.35]}, {"donor": "H₂O", "B3LYP-D4_lengths_Å": [2.234, 2.254, 2.255, 2.265, 2.343], "ωB97M-V_bond_orders": [0.4, 0.38, 0.39, 0.37, 0.32]}], "ωB97M-V_charges_e": {"Hf": 1.77, "C₄H₄O₅": -0.9, "H₂O, on average": 0.23}, "the_ligands'_movable_protons_are_on": {"carboxyl O (like atom 4)": 1}, "most_positive_proton": {"on": "O", "ωB97M-V_charge_e": 0.451, "B3LYP-D4_bond_length_Å": 0.971}, "ωB97M-V_levels_eV": {"highest filled": -10.038, "lowest empty": 0.374}, "ωB97M-V_dipole_D": 24.27, "ωB97M-V_SMD_solvation_energy_kJ_per_mol": -1008.6, "B3LYP-D4_zero_point_energy_kJ_per_mol": 560.3, "symmetry_number": 1, "searched": {"relaxations by the learned potential": 264, "constitutions ranked by DFT": 32, "forms that DFT began to relax": 9}, "other_forms": [{"form": "[Hf(C₄H₄O₅)(H₂O)₆]²⁺", "spin": "singlet", "shape": "dodecahedral", "donors": {"alcohol O of C₄H₄O₅": 1, "carboxyl O (like atom 2) of C₄H₄O₅": 1, "H₂O": 6}, "the_ligands'_movable_protons_are_on": {"carboxyl O (like atom 4)": 1}, "free_energy_above_it_with_no_outer_waters_kJ_per_mol": {"ωB97M-V": 5.8, "PBE0-D3(BJ)": 0.2, "r²SCAN-D4": 1.7, "LC-ωPBE-D3(BJ)": 3.9}}], "B3LYP-D4_harmonic_wavenumbers_cm⁻¹": "35 62 76 101 117 125 134 148 155 174 177 184 205 220 224 227 237 239 242 250 268 284 299 304 315 317 334 350 368 372 376 385 404 410 493 510 551 579 607 609 634 648 660 695 698 717 839 863 904 969 1029 1115 1203 1211 1284 1309 1334 1354 1370 1464 1541 1558 1563 1588 1617 1670 1689 3062 3080 3123 3667 3732 3733 3735 3735 3738 3809 3812 3816 3818 3821", "B3LYP-D4_atoms_Å": "Hf 0.000 0.000 0.000; O -0.796 -1.397 -1.209; C 0.091 -2.210 -1.933; C 0.485 -1.534 -3.255; C 1.071 -0.168 -3.058; O 1.064 0.449 -1.984; O 1.605 0.360 -4.131; C 1.346 -2.448 -1.069; O 1.499 -1.549 -0.144; O 2.123 -3.378 -1.276; H -0.368 -3.183 -2.169; H 1.196 -2.144 -3.833; H -0.411 -1.409 -3.886; O 1.946 0.968 0.598; O -0.049 -1.159 1.909; O -2.196 -0.118 0.544; O -0.916 1.765 -1.064; O -0.485 1.570 1.671; H 1.941 1.261 -3.946; H 2.758 0.745 0.112; H 1.987 1.917 0.806; H 0.748 -1.631 2.203; H -0.561 -0.911 2.696; H -2.653 0.655 0.914; H -2.785 -0.525 -0.113; H -1.589 2.334 -0.655; H -0.388 2.316 -1.665; H -0.387 2.510 1.447; H -0.047 1.453 2.531", "forms_compared_with_outer_waters": {"about": "Each is from its own search, and as DFT left it. Their free energies are by ωB97M-V and the learned potential's vibrations, and are unsure by about 10 kJ/mol. ", "forms": [{"form": "[Hf(C₄H₄O₅)(H₂O)₅]²⁺", "spin": "singlet", "shape": "dodecahedral", "donors": {"alcohol O of C₄H₄O₅": 1, "carboxyl O (like atom 4) of C₄H₄O₅": 1, "carboxyl O (like atom 2) of C₄H₄O₅": 1, "H₂O": 5}, "the_ligands'_movable_protons_are_on": {"carboxyl O (like atom 4)": 1}, "free_energy_kJ_per_mol": 0}, {"form": "[Hf(C₄H₄O₅)(H₂O)₆]²⁺", "spin": "singlet", "shape": "square antiprismatic", "donors": {"alcohol O of C₄H₄O₅": 1, "carboxyl O (like atom 2) of C₄H₄O₅": 1, "H₂O": 6}, "the_ligands'_movable_protons_are_on": {"carboxyl O (like atom 4)": 1}, "free_energy_kJ_per_mol": 4}]}, "its_clusters_with_outer_waters": [{"hydrogen_bonds_given_to_the_outer_waters": 9, "hydrogen_bonds_taken_from_them": 3, "ωB97M-V_charge_on_them_e": 0.67, "B3LYP-D4_bonds_to_the_centre_Å": {"alcohol O of C₄H₄O₅": [2.047], "carboxyl O (like atom 2) of C₄H₄O₅": [2.228], "carboxyl O (like atom 4) of C₄H₄O₅": [2.252], "H₂O": [2.195, 2.221, 2.238, 2.288, 2.305]}, "ωB97M-V_chemical_potential_less_that_with_no_outer_waters_kJ_per_mol": -65.6}], "the_first_cluster's_B3LYP-D4_atoms_Å": "Hf 0.000 0.000 0.000; O -0.991 -1.413 -1.101; C -0.224 -2.285 -1.883; C 0.110 -1.654 -3.250; C 0.914 -0.396 -3.095; O 1.005 0.198 -2.005; O 1.534 0.051 -4.141; C 1.086 -2.592 -1.137; O 1.335 -1.775 -0.174; O 1.849 -3.503 -1.493; H -0.757 -3.232 -2.064; H 0.654 -2.352 -3.902; H -0.829 -1.391 -3.764; O 2.000 0.848 0.317; O 0.145 -0.895 2.028; O -2.121 -0.011 0.714; O -0.904 1.701 -1.234; O -0.323 1.827 1.367; H 2.108 0.885 -3.875; H 2.784 0.650 -0.269; H 2.323 1.345 1.107; H 1.038 -1.248 2.289; H -0.229 -0.379 2.788; H -2.635 0.843 0.831; H -2.668 -0.611 0.182; H -1.518 2.241 -0.708; H -0.211 2.344 -1.580; H 0.218 2.641 1.221; H -0.443 1.678 2.335; O 1.026 3.403 -1.882; H 0.747 4.214 -2.335; H 1.234 3.677 -0.955; O -3.598 1.281 3.660; H -4.143 0.484 3.750; H -3.728 1.576 2.732; O 1.305 3.941 0.811; H 1.115 4.833 1.141; H 2.054 3.603 1.350; O 4.344 -2.259 -1.770; H 3.521 -2.771 -1.598; H 5.011 -2.652 -1.185; O 2.602 -1.970 2.238; H 2.458 -2.021 1.267; H 3.297 -1.304 2.355; O 3.020 2.373 2.300; H 2.742 2.243 3.220; H 3.990 2.401 2.324; O -4.930 1.877 -1.308; H -5.297 2.682 -1.706; H -4.262 1.544 -1.958; O 2.980 1.982 -3.319; H 2.348 2.544 -2.813; H 3.463 1.473 -2.624; O -0.928 0.838 3.792; H -1.915 0.958 3.824; H -0.589 1.047 4.675; O -3.571 2.171 0.990; H -3.069 3.000 0.953; H -4.121 2.145 0.159; O -2.978 0.845 -2.956; H -2.157 1.103 -2.487; H -2.912 1.261 -3.829; O 4.070 0.402 -1.289; H 4.918 0.689 -0.918; H 4.173 -0.571 -1.469"}], "run_times": ["a search by a learned potential (OrbMol-v2, with a cheap continuum), with single points by B3LYP-D4 in C-PCM water in PySCF, 2 runs (3 to 23 atoms): 18 to 233 s each on 8 vCPUs (AMD EPYC).", "relaxation of the likeliest forms by B3LYP-D4 in C-PCM water, in PySCF, 2 runs (15 to 23 atoms): 253 to 755 s each on 8 vCPUs (AMD EPYC).", "a search by a learned potential (OrbMol-v2, with a cheap continuum), with single points and forces by B3LYP-D4 in C-PCM water in PySCF (26 atoms): 287 s on 8 vCPUs (AMD EPYC).", "relaxation of the likeliest forms by B3LYP-D4 in C-PCM water, in PySCF (3 atoms): 17 s on 4 vCPUs (AMD EPYC).", "vibrations by B3LYP-D4 in C-PCM water, in PySCF (3 atoms): 5 s on 4 vCPUs (AMD EPYC).", "def2-TZVPD single points in PySCF, in four functionals in SMD water, and in ωB97M-V also in C-PCM and a vacuum, 9 runs (3 to 23 atoms): 11 to 633 s each on 4 vCPUs (AMD EPYC, Intel Xeon).", "vibrations by B3LYP-D4 in C-PCM water, in PySCF, 5 runs (15 to 29 atoms): 137 to 1,744 s each on 16 vCPUs (AMD EPYC, Intel Xeon).", "a search of outer waters by a learned potential (OrbMol-v2, with a cheap continuum), 9 runs (51 to 68 atoms): 556 to 2,015 s each on 32 vCPUs (AMD EPYC, Intel Xeon).", "relaxation with outer waters by B3LYP-D4 in C-PCM water, in PySCF, 11 runs (51 to 59 atoms): 525 to 1,274 s each on 16 vCPUs (AMD EPYC, Intel Xeon).", "a search of outer waters by a learned potential (OrbMol-v2, with a cheap continuum), with a closed-shell stand-in for the centre, 6 runs (56 to 68 atoms): 1,150 to 2,155 s each on 32 vCPUs (AMD EPYC, Intel Xeon).", "def2-TZVPD single points in PySCF, in three functionals in SMD water, 5 runs (51 to 56 atoms): 850 to 1,495 s each on 16 vCPUs (AMD EPYC, Intel Xeon).", "def2-TZVPD single points in PySCF, in three functionals in SMD water, 3 runs (59 to 65 atoms): 909 to 1,490 s each on 32 vCPUs (AMD EPYC, Intel Xeon).", "vibrations with outer waters by B3LYP-D4 in C-PCM water, in PySCF, 16 runs (51 to 65 atoms): 1,261 to 4,422 s each on 32 vCPUs (AMD EPYC, Intel Xeon).", "a search by a learned potential (OrbMol-v2, with a cheap continuum), with single points by B3LYP-D4 in C-PCM water in PySCF (15 atoms): 135 s on 16 vCPUs (AMD EPYC).", "a search by a learned potential (OrbMol-v2, with a cheap continuum), with single points and forces by B3LYP-D4 in C-PCM water in PySCF (35 atoms): 1,334 s on 16 vCPUs (AMD EPYC).", "relaxation of the likeliest forms by B3LYP-D4 in C-PCM water, in PySCF (35 atoms): 1,217 s on 16 vCPUs (AMD EPYC).", "def2-TZVPD single points in PySCF, in four functionals in SMD water, and in ωB97M-V also in C-PCM and a vacuum, 4 runs (29 to 32 atoms): 951 to 1,393 s each on 8 vCPUs (AMD EPYC, Intel Xeon).", "vibrations by B3LYP-D4 in C-PCM water, in PySCF (32 atoms): 1,414 s on 32 vCPUs (Intel Xeon).", "relaxation with outer waters by B3LYP-D4 in C-PCM water, in PySCF, 4 runs (65 to 68 atoms): 1,178 to 1,848 s each on 32 vCPUs (AMD EPYC, Intel Xeon).", "def2-TZVPD single points in PySCF, in three functionals in SMD water (68 atoms): 1,089 s on 60 vCPUs (Intel Xeon)."]}